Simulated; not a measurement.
{"formula": "Y4Ir2Zn", "space_group": "R-3m", "property": "orbital make-up of the electronic states", "method": {"name": "r²SCAN, with Löwdin's projections of the states", "program": "our DFT code", "known_error": "In our tests on 61 crystals, our DFT code and VASP agreed within 0.05 eV on a centre and 1 point on a share nine times in ten, but another choice of orbitals often changes a share by 10 to 60% of itself, and typically moves a centre by 0.1 eV, or by 0.3 for an early metal's d and 0.7 for a metal's p."}, "notes": ["Our DFT code projects the states on free atoms' orbitals, made orthogonal by Löwdin's method, and our own script averages over energy, so counts and shares are approximate.", "A shell's centre is the mean energy of the middle 80% of its filled states, over all its element's atoms, and its marks are the means around their 10% and 90% points. Its count includes its share of the bonds, so a formally empty shell has one too.", "In our tests against measurement (in arXiv:1505.05245 and arXiv:2007.11150), r²SCAN put the d states of Zn and Cd 1.6 to 3.2 eV too high.", "Energies are from the Fermi level, and states are counted down to −12 eV, or −17 for Y 4d and Zn 3d. A shell may have gaps between its marks, so its centre is a mean and needn't be a level. Weight in a distant band can pull a mark far out, and the centre too.", "Densities of states are of both spins, and are converged to about 5%, except beside narrow peaks and in dips. Those at the Fermi level are averaged over about 0.1 eV, so beside a steep edge they take in its tail.", "The rest of the states lies in shells that aren't named, such as most elements' outer s, or in no orbital, as between the atoms. Most metals' empty p shells aren't projected on, so their neighbours' counts and shares take in part of that weight.", "The d shell of Y is wide enough to take in part of the neighbours' states, so its weight in the filled states and at the Fermi level can be too high.", "These states are calculated without spin–orbit coupling, which would split Ir 5d."], "structure": {"cell": {"a": 4.867, "c": 23.567}, "sites": [["Y", "6c", 0, 0, 0.1281], ["Y", "6c", 0, 0, 0.3789], ["Ir", "6c", 0, 0, 0.2517], ["Zn", "3a", 0, 0, 0]], "relaxed_in": "r²SCAN", "starting_structure": "a calculated one from the Alexandria database"}, "values": {"filled_shells": {"Y 4d": {"electrons_per_atom": 2.2, "centre_eV": -2.17, "lower_mark_eV": -4.2, "upper_mark_eV": -0.3}, "Ir 5d": {"electrons_per_atom": 8.1, "centre_eV": -2.61, "lower_mark_eV": -3.1, "upper_mark_eV": -1.9}, "Zn 3d": {"electrons_per_atom": 9.9, "centre_eV": -7.45, "lower_mark_eV": -7.5, "upper_mark_eV": -7.4}}, "states_at_the_fermi_level_per_eV_per_atom": 0.67, "mean_states_per_eV_per_atom_in_ranges_from_the_fermi_level": {"−1.5 to 0 eV": 0.5, "−0.3 to 0 eV": 0.72, "0 to 0.3 eV": 0.59, "0 to 1.5 eV": 0.67}, "shares_at_the_fermi_level_percent": {"Y 4d": 63, "Ir 5d": 10, "the rest": 27}, "states_at_the_fermi_level_per_eV_per_atom_of_its_element": {"Y 4d": 0.74, "Ir 5d": 0.23, "Zn 3d": 0.017}}, "ground_state": {"method": "r²SCAN", "program": "our DFT code", "energy_above_hull_meV_per_atom": 34, "magnetic_order": "none"}, "notes_on_the_results": {"notes": ["Within 1.5 eV of the Fermi level the density of states, per eV and atom and averaged over about 0.1 eV, is highest (1.13) at +1.35 eV. Within 1.5 eV of the Fermi level it is lowest (0.27) at −0.95 eV."]}, "run_times": {"this_property": ["Our DFT code, r²SCAN single point with density of states (7 atoms, 9×9×9 k-mesh, 16×16×16 k-mesh for the density of states): 22 s on 16 vCPUs (AMD EPYC)."]}}